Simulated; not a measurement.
{"formula": "Cs2PbO3", "space_group": "Cmcm", "property": "phonon spectrum", "method": {"name": "harmonic phonons by finite displacements in r²SCAN", "program": "The DFT code for the forces and phonopy 4.13 for the interpolation, with our own scripts for the force constants and sums", "known_error": "In our tests of r²SCAN on insulators without moments, the highest optical frequency at Γ, without any longitudinal shift, was typically 1.3% from the measured one (91 crystals) and the entropy at 298 K 1.2% (62), with nine in ten within about 6 and 4%, but one soft polar mode was 30% too low."}, "notes": ["The force constants are from frozen waves at 6 distinct wavevectors, on a superlattice that is at least 12 Å across.", "The LO–TO splitting is from Born charges and ε∞ found by perturbation theory with r²SCAN.", "The optical frequencies at Γ are without the shift of the longitudinal modes.", "The sums over the modes are given whether or not the crystal survives to each temperature, and leave out anharmonicity and thermal expansion.", "An instability between the calculated wavevectors could be missed, as could a weak one to a uniform strain.", "The Debye temperature is that of a Debye spectrum with the same mean frequency, and can lie far from the usual one, which rests on the sound waves.", "The dispersion's lines are in the reciprocal axes of the conventional cell, and run from Γ up to the wave that doubles the primitive cell. A point with * is interpolated, which is least sure for the lowest branches, and can make a real mode imaginary. At ζ = 0 the longitudinal modes have their shift for that direction.", "Wavevectors q are in the reciprocal axes of the conventional cell.", "The vibrations are calculated without spin–orbit coupling, which can shift them with such heavy atoms.", "The remaining notes are on the crystal's structure and ground state.", "The gap in r²SCAN is typically 20 to 30% too narrow, by our tests."], "caution": "Some of these results are doubtful; see the notes after them.", "values": {"has_imaginary_modes": null, "highest_frequency_cm-1": 602, "optical_frequencies_at_gamma_cm-1": [15, 47, 48, 63, 68, 68, 71, 73, 75, 76, 77, 89, 93, 93, 100, 115, 120, 130, 160, 190, 193, 208, 252, 290, 345, 364, 404, 450, 459, 483, 497, 563, 583], "highest_longitudinal_frequency_at_gamma_cm-1": 602, "frequencies_at_zone_boundary_cm-1": {"q = (1, 0, 0)": [10, 18, 24, 37, 43, 48, 53, 63, 68, 73, 76, 77, 79, 82, 84, 88, 95, 102, 124, 129, 131, 176, 192, 192, 193, 263, 290, 346, 364, 446, 452, 458, 493, 494, 565, 586], "q = (0, 0, 1/2)": [17, 17, 44, 44, 44, 44, 62, 62, 73, 73, 74, 74, 85, 85, 93, 93, 129, 129, 130, 130, 153, 153, 170, 170, 243, 243, 371, 371, 405, 405, 472, 472, 488, 488, 572, 572], "q = (1/2, 1/2, 1/2)": [19, 19, 39, 39, 48, 48, 59, 59, 61, 61, 75, 75, 85, 85, 88, 88, 119, 119, 126, 126, 147, 147, 183, 183, 245, 245, 374, 374, 412, 412, 464, 464, 476, 476, 579, 579], "q = (1/2, 1/2, 0)": [32, 37, 39, 44, 44, 49, 58, 63, 63, 68, 69, 77, 80, 81, 86, 98, 99, 104, 111, 118, 122, 145, 190, 193, 232, 272, 290, 346, 364, 425, 451, 459, 486, 507, 582, 588], "q = (1, 0, 1/2)": [39, 39, 44, 44, 48, 48, 56, 56, 64, 64, 69, 69, 82, 82, 88, 88, 126, 126, 140, 140, 150, 150, 164, 164, 244, 244, 376, 376, 418, 418, 459, 459, 476, 476, 575, 575]}, "dispersion_cm-1": {"(ζ, 0, 0)": {"ζ = 0": [0, 0, 0, 15, 47, 48, 63, 68, 71, 72, 73, 75, 76, 77, 93, 93, 100, 109, 115, 120, 130, 184, 190, 193, 208, 252, 290, 345, 364, 450, 459, 468, 483, 497, 563, 583], "ζ = 1/2*": [8, 16, 20, 41, 45, 48, 61, 63, 65, 71, 75, 78, 79, 79, 80, 87, 98, 110, 122, 123, 131, 181, 191, 193, 200, 258, 290, 345, 364, 451, 454, 459, 491, 495, 564, 585], "ζ = 1": [10, 18, 24, 37, 43, 48, 53, 63, 68, 73, 76, 77, 79, 82, 84, 88, 95, 102, 124, 129, 131, 176, 192, 192, 193, 263, 290, 346, 364, 446, 452, 458, 493, 494, 565, 586]}, "(0, ζ, 0)": {"ζ = 0": [0, 0, 0, 15, 47, 48, 63, 68, 68, 71, 75, 76, 77, 79, 89, 93, 100, 108, 115, 120, 130, 160, 190, 193, 208, 290, 293, 345, 364, 404, 450, 459, 483, 514, 583, 602], "ζ = 1/2*": [25, 33, 34, 38, 45, 52, 58, 60, 62, 68, 70, 79, 80, 84, 87, 99, 102, 104, 111, 118, 120, 144, 190, 193, 225, 281, 290, 345, 364, 421, 452, 459, 485, 507, 578, 595], "ζ = 1": [10, 18, 24, 37, 43, 48, 53, 63, 68, 73, 76, 77, 79, 82, 84, 88, 95, 102, 124, 129, 131, 176, 192, 192, 193, 263, 290, 346, 364, 446, 452, 458, 493, 494, 565, 586]}, "(0, 0, ζ)": {"ζ = 0": [0, 0, 0, 47, 48, 58, 63, 68, 68, 71, 73, 75, 76, 86, 89, 93, 93, 100, 115, 120, 130, 160, 193, 208, 230, 252, 290, 345, 404, 450, 459, 473, 483, 497, 563, 583], "ζ = 1/4*": [6, 25, 37, 41, 43, 54, 64, 69, 69, 71, 73, 74, 80, 88, 89, 94, 109, 117, 124, 128, 132, 151, 182, 198, 234, 250, 328, 355, 398, 440, 463, 478, 480, 495, 566, 579], "ζ = 1/2": [17, 17, 44, 44, 44, 44, 62, 62, 73, 73, 74, 74, 85, 85, 93, 93, 129, 129, 130, 130, 153, 153, 170, 170, 243, 243, 371, 371, 405, 405, 472, 472, 488, 488, 572, 572]}}, "density_of_states": {"bin_width_cm-1": 40, "percent_of_modes": [8, 27, 15, 11, 5, 3, 3, 1, 3, 3, 4, 7, 4, 0, 6]}, "mean_frequency_cm-1": 198, "mean_frequency_by_element_cm-1": {"Cs": 65, "Pb": 125, "O": 312}, "debye_temperature_of_the_mean_frequency_K": 381, "widest_gap_cm-1": 49, "branch_groups": [{"branches": 34, "range_cm-1": [0, 514], "kinetic_energy_percent": {"O": 47, "Cs": 35, "Pb": 17}}, {"branches": 2, "range_cm-1": [563, 602], "kinetic_energy_percent": {"O": 95}}], "zero_point_energy_meV_per_atom": 36.9, "vibrational_free_energy_meV_per_atom": {"50 K": 35, "100 K": 29, "200 K": 5, "298 K": -30, "600 K": -176, "1000 K": -427}, "vibrational_entropy_J_per_K_mol_atoms": {"50 K": 7.8, "100 K": 16.8, "200 K": 29.2, "298 K": 37.6, "600 K": 54.0, "1000 K": 66.5}, "isochoric_heat_capacity_J_per_K_mol_atoms": {"50 K": 10.4, "100 K": 15.4, "200 K": 20.1, "298 K": 22.3, "600 K": 24.2, "1000 K": 24.7}, "isochoric_specific_heat_at_298_K_J_per_g_K": 0.256, "mean_on_site_force_constant_N_per_m": {"Cs": 39, "Pb": 332, "O": 119}, "rms_displacement_along_one_axis_at_298_K_Å": null, "rms_displacement_along_one_axis_at_0_K_Å": null, "rms_displacement_by_axis_at_298_K_Å": null}, "structure": {"cell": {"a": 11.381, "b": 7.843, "c": 6.087}, "sites": [["Cs", "8g", 0.1627, 0.1459, 0.25], ["Pb", "4c", 0, 0.5889, 0.25], ["O", "4c", 0, 0.849, 0.25], ["O", "8e", 0.3757, 0, 0]], "relaxed_in": "r²SCAN", "starting_structure": "a calculated one from the Materials Project"}, "ground_state": {"method": "r²SCAN", "program": "dft", "energy_above_hull_meV_per_atom": 0, "magnetic_order": "none"}, "notes_on_the_results": {"notes": ["The zone's boundary is listed only where a wave doubles the cell. The softest mode there has 94% of its kinetic energy on Cs, and moves the atoms mostly along c. Cs moves furthest.", "A mode at Γ or on the zone's boundary is too soft, beside the calculation's noise, to be sure of its frequency or that it's real, so the displacements are unsettled and may be far off, and the sums at 50 to 200 K are less sure than the rest."]}, "run_times": {"this_property": ["r²SCAN single point (12 atoms, 128 k-points): 22 s on 4 vCPUs (AMD EPYC).", "r²SCAN single point, 48 runs: from 8 s (12 atoms, 128 k-points) to 26 s (24 atoms, 64 k-points) on 16 vCPUs (AMD EPYC), summing to 16 min.", "r²SCAN DFPT permittivity and Born charges with their ground state (12 atoms, 72 k-points, further k-points of its own for the field's response): 15 s on 16 vCPUs (AMD EPYC).", "phonopy, phonon spectrum and thermal properties from given force constants (12 atoms): 3 s on 4 vCPUs (AMD EPYC).", "phonopy, phonon density of states from given force constants (12 atoms): 3 s on 4 vCPUs (AMD EPYC).", "phonopy, phonon dispersion from given force constants (12 atoms): 2 s on 4 vCPUs (AMD EPYC).", "Together these used 4.4 vCPU-hours."]}}